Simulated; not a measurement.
{"formula": "Cs2Te2", "space_group": "Pbam", "property": "refractive index and optical absorption", "method": {"name": "r²SCAN+rVV10 by independent particles, moved to HSE06's gap, without excitons, local fields, phonons or spin–orbit coupling", "program": "our DFT code", "known_error": "In our tests on 54 crystals with direct gaps over 1.2 eV, it missed the refractive index measured below the gap by 3% on average, while Abbe numbers were about a quarter too high, and absorption near the edge was often only half the measured."}, "notes": ["Local fields, which are strong in a molecule or a molecular ion, would lower the index most along its bonds, and can halve the birefringence. If p, d or f levels of Te form a band edge, spin–orbit coupling mixes them, which can brighten a weak or forbidden transition, though not one that parity forbids, and can shrink the spread between polarisations.", "The onsets share the error of HSE06's gap. In our tests on 150 semiconductors to which it gave 1 to 4 eV, HSE06 missed the measured gap by 0.3 eV on average, and was up to about 1 eV too narrow in ionic ones.", "Coordinates of k are in the reciprocal axes of the conventional cell.", "The remaining notes are on the crystal's structure and ground state.", "The gap in r²SCAN+rVV10 is typically 20 to 30% too narrow, by our tests."], "caution": "Some of these results are doubtful; see the notes after them.", "values": {"refractive_index_at_long_wavelengths": 2.27, "electronic_permittivity": 5.17, "refractive_index_at_589_nm": 2.69, "refractive_index_at_589_nm_by_polarisation": {"along a": 2.71, "along b": 3.11, "along c": 2.18}, "birefringence_at_long_wavelengths": 0.416, "birefringence_at_589_nm": 0.934, "abbe_number": null, "onset_of_direct_absorption_at_1_per_μm_eV": 2.24, "onset_above_band_gap_eV": 0.41, "onset_of_direct_absorption_at_10_per_μm_eV": 2.36, "direct_absorption_at_589_nm_per_μm": 0.13, "efficiency_of_an_ideal_solar_cell_0.5_μm_thick_by_direct_absorption_percent": 14.4}, "structure": {"cell": {"a": 6.075, "b": 11.538, "c": 4.993}, "sites": [["Cs", "4g", 0.1645, 0.1379, 0], ["Te", "4h", 0.1374, 0.4024, 0.5]], "relaxed_in": "r²SCAN+rVV10", "starting_structure": "a calculated one from the Materials Project"}, "ground_state": {"method": "r²SCAN+rVV10", "program": "our DFT code", "energy_above_hull_meV_per_atom": 0, "magnetic_order": "none"}, "notes_on_the_results": {"notes": ["Every transition is moved up by 0.52 eV, which makes the least direct gap 1.92 eV, as in HSE06. The band gap in HSE06 is 1.83 eV, and without phonons nothing is absorbed between the two.", "The transition across r²SCAN+rVV10's least direct gap, at a point near k = (0.15, 0, 0), is forbidden or nearly so: its Kane energy 2|p|²/m is under 0.01 eV. The first transition at that point whose mean Kane energy is 1 eV or more lies 2.19 eV higher.", "Direct absorption that is under 1 per μm, but can still matter in a thick piece, begins at the least direct gap of 1.92 eV.", "Some polarisation reaches 1 per μm at 2.22 eV, and at 2.39 eV all of them do, a spread of 0.17 eV. By axis, it is first reached at 2.22 eV along a, 2.25 eV along b and 2.39 eV along c.", "Up to 9 eV, the mean ε₂, smoothed, has peaks of 5.4 at 2.5 eV, 2.5 at 4.3 eV and 14 at 5.3 eV.", "Light of 589 nm lies above the direct gap, so the index there is the real part of a complex one, which we haven't tested and which can change fast with the wavelength. The mean index rises by 0.0621 from 656 to 486 nm, for an Abbe number of 27.4, which doesn't count, since the crystal absorbs at or near those wavelengths.", "Sunlight (AM1.5G) offers 18.8 mA/cm² above the band gap of 1.83 eV, of which a film 500 nm thick on a mirror, with no reflection at its front, absorbs 10.3 by direct transitions. With only the radiative loss of a perfect absorber with that gap, a film's efficiency would be 14.4%.", "Spin–orbit coupling, which is left out, narrows the least direct gap by 0.10 eV, and may move the onsets by as much.", "The remaining notes are on the crystal's structure and ground state.", "Only estimates put some other structures of this formula higher, so one may still be lower. They rest on stored DFT results in our DFT code's r²SCAN and VASP's r²SCAN, shifted by a fit to the scale of our DFT code's r²SCAN+rVV10. Only the shift depends on structures that a learned potential relaxed."]}, "run_times": {"this_property": ["Our DFT code, HSE06 single point with band energies (8 atoms, 64 k-points, bands at 3 k-points): 46 s on 32 vCPUs (AMD EPYC).", "Our DFT code, r²SCAN+rVV10 single point with independent-particle optics, 2 runs (8 atoms, 48 k-points): 23 s (1 k-point for the optics, 16 empty bands) and 4.0 min (58 empty bands) on 4 vCPUs (AMD EPYC).", "Together these used 42 vCPU-minutes."]}}